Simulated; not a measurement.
{"formula": "MnFeB2", "space_group": "Pmc2_1", "property": "magnetic moments under pressure", "method": {"name": "r²SCAN, from cells of slightly less and more volume with the shape and atoms relaxed, at 0 K", "program": "dft", "known_error": "In our tests of r²SCAN on three strongly magnetic metals, the net moment's fall with pressure was within 12% of the measured one in two of them, but three times too small in YFe₂, and in 29 crystals whose d ln m/d ln V was 1 or more, another meta-GGA found no magnetic order in half, and typically differed by a factor of two in the rest."}, "notes": ["The remaining notes are on the crystal's structure and ground state.", "r²SCAN puts the magnetic metals Cr, Fe and Co too low in energy beside many of their compounds, so one that has been made can seem unstable, most of all where that element is among its competing phases.", "r²SCAN can give a metal moments that are too large, or that the real one lacks, and can choose the wrong order."], "structure": {"cell": {"a": 2.935, "b": 4.106, "c": 5.519}, "sites": [["Mn", "2a", 0, 0.1286, 0], ["Fe", "2b", 0.5, 0.3703, 0.3512], ["B", "2a", 0, 0.3652, 0.6416], ["B", "2b", 0.5, 0.1376, 0.7106]], "relaxed_in": "r²SCAN", "starting_structure": "a calculated one from the Open Quantum Materials Database"}, "values": {"log_moment_slope_with_log_volume": 1.89, "hydrostatic_bulk_modulus_GPa": 192}, "ground_state": {"method": "r²SCAN", "program": "dft", "energy_above_hull_meV_per_atom": 18, "magnetic_order": "ferromagnetic"}, "notes_on_the_results": {"notes": ["With 2% less and more volume (steps of 0.02 in ln V), and the shape and atoms relaxed, in the same magnetic order, the pressure changes by +3.88 and −3.81 GPa, which is a bulk modulus of 192 GPa. Each 1% of volume changes a by 0.23%, b by 0.38% and c by 0.39%.", "The integral of the spin density's size, which is 1.27 μB per atom, changes by −4.13% when squeezed and by +3.44% when stretched, so d ln m/d ln V is 1.89. The net moment changes by −0.195 and +0.157 μB per formula unit.", "The remaining notes are on the crystal's structure and ground state.", "The crystal lies 18 meV per atom above another structure of this formula, one from our own calculations in space group Amm2."]}, "run_times": {"this_property": ["r²SCAN relaxation in a fixed cell, 6 runs (8 atoms, 1,296 k-points, spin-polarised): from 26 s (3 steps) to 34 s (4 steps) on 16 vCPUs (AMD EPYC), summing to 2.9 min."]}}